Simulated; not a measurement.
{"formula": "LuSi", "space_group": "Cmcm", "property": "relaxed structure and ground state", "method": {"name": "SCAN", "program": "VASP 6.6.1", "in_general": "The crystal is relaxed with density functional theory in VASP, a plane-wave PAW code, using SCAN, a meta-GGA functional, with spin. DFT starts from a learned potential's guess (PET-MAD or PET-OMat) where that lies near the starting structure, and from the starting structure too where the guess goes far. A few collinear magnetic orders are tried wherever a moment survives, and the relaxation keeps the starting symmetry unless such an order lowers it. All this is at 0 K, for perfectly ordered crystals, without zero-point energy, spin–orbit coupling, a Hubbard U or long-range dispersion forces. VASP gives the energies, forces and stresses, and our own optimiser moves the atoms and the cell, with the stress corrected for the finite cutoff."}, "values": {"volume_Å3_per_atom": 19.55, "density_g_per_cm3": 8.62, "formation_energy_eV_per_atom": -0.817, "band_gap_eV": 0.0, "magnetic_order": "none"}, "structure": {"cell": {"a": 4.121, "b": 10.187, "c": 3.725}, "sites": [["Lu", "4c", 0, 0.1407, 0.25], ["Si", "4c", 0, 0.4213, 0.25]], "relaxed_in": "SCAN", "starting_structure": "a calculated one from the Materials Project", "before_relaxation": {"space_group": "Cmcm", "cell": {"a": 4.155, "b": 10.261, "c": 3.744}, "sites": [["Lu", "4c", 0, 0.1407, 0.25], ["Si", "4c", 0, 0.4216, 0.25]]}}, "notes_on_the_results": {"notes": ["Relaxed LuSi: space group Cmcm, 4 atoms in the primitive cell, 19.55 Å³ per atom, 8.62 g/cm³", "Neighbours: Lu has 7 Si (4 at 2.85, 1 at 2.86 and 2 at 3.04 Å) and 6 Lu (2 at 3.42 and 4 at 3.56 Å). Si has 2 Si at 2.46 Å (99° apart) and 7 Lu (4 at 2.85, 1 at 2.86 and 2 at 3.04 Å).", "Formation energy: −0.817 eV per atom, from hcp Lu (space group P6_3/mmc, ferromagnetic in SCAN, unlike the real metal) and Si (space group Fd-3m).", "Magnetism: no moments. No lower state came from starting with parallel spins.", "Band gap (SCAN): none, so it is a metal. The density of states at the Fermi level, averaged over about 0.1 eV, is 0.43 per eV per atom."]}, "run_times": {"this_calculation": ["VASP, SCAN single point, 3 runs (4 atoms, light settings): from 2.3 min (336 k-points) to 5.2 min (336 k-points, spin-polarised) on 4 vCPUs (AMD EPYC), summing to 11 min.", "The learned potential PET-OMat, finite-difference Hessian to precondition DFT's relaxation, 2 runs (4 atoms): 9 to 12 s each on 4 vCPUs (AMD EPYC).", "VASP, SCAN relaxation, 2 runs (4 atoms, 4 steps): 3.2 min (240 k-points) and 8.4 min (1,408 k-points) on 16 vCPUs (AMD EPYC).", "VASP, SCAN single point with band energies (4 atoms, 576 k-points, bands at 250 k-points): 4.3 min on 16 vCPUs (Intel Xeon).", "Together these used 5.0 vCPU-hours."]}}